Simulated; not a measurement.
{"formula": "Ba8PtGa2", "space_group": "C2/m", "property": "electric field gradients and quadrupole couplings", "method": {"name": "r²SCAN", "program": "dft", "known_error": "In our tests on 74 crystals, none a known magnet or with a U, 83 quadrupole couplings lay typically 10% from the measured ones, but small ones can be far off, and in four salts with nearly degenerate d orbitals Fe's Mössbauer splittings were mostly 1.6 to 3 times too large."}, "notes": ["Spin–orbit coupling is left out, which can move the gradients at and beside Pt. In our tests it moved some heavy elements' by next to nothing, and Bi's in Bi₂Se₃ by over half.", "The gradients are those of the magnetic state, whose order, uneven filling of the orbitals or slight distortion can give a site a gradient or an asymmetry that the structure's symmetry forbids."], "caution": "Some of these results are doubtful; see the notes after them.", "values": {"sites": null}, "structure": {"cell": {"a": 21.134, "b": 5.633, "c": 7.937, "beta": 103.24}, "sites": [["Ba", "4i", 0.0916, 0, 0.4171], ["Ba", "4i", 0.1575, 0, 0.9638], ["Ba", "4i", 0.2826, 0, 0.6868], ["Ba", "4i", 0.4642, 0, 0.1917], ["Pt", "2a", 0, 0, 0], ["Ga", "4i", 0.3127, 0, 0.2808]], "relaxed_in": "r²SCAN", "starting_structure": "a calculated one from the Alexandria database"}, "ground_state": {"method": "r²SCAN", "program": "dft", "energy_above_hull_meV_per_atom": 62, "magnetic_order": "antiferromagnetic"}, "notes_on_the_results": {"notes": ["The gradients are for atoms at rest. Vzz is the tensor's principal value of largest size, in 10²¹ V/m², and η its asymmetry. A site's number counts its element's sites in the structure's order. None is given as a value, since a gradient at Pt didn't settle.", "The gradient at Pt didn't settle, since its Vzz of about +8.04 changes by 3.18 on a coarser mesh of k-points.", "Vzz at other sites: Ba1 +9.11 (with η = 0.93, so of unsure sign), Ba2 −3.19 (with η = 0.93, so of unsure sign), Ba3 +2.17, Ba4 +4.45 (with η = 0.89, so of unsure sign), Ga −3.93 (with η = 0.95, so of unsure sign). Vzz at Ba2 and Ba3 is unsure, since it changes much with the k-points.", "At another element's site that isn't called unsure, a coarser mesh of k-points may change the gradient by up to a quarter, or by 0.04 × 10²¹ V/m² where it is small.", "The remaining notes are on the crystal's structure and ground state.", "Only some starts reach its moments, and DFT often gives such a metal moments that the real one lacks, so this one's may not be real."]}, "run_times": {"this_property": ["r²SCAN single point with electric field gradients (22 atoms, 240 k-points, spin-polarised, 800 eV cutoff): 75 min on 32 vCPUs (Intel Xeon).", "r²SCAN single point with electric field gradients (22 atoms, 108 k-points, spin-polarised, 800 eV cutoff): 33 min on 16 vCPUs (Intel Xeon).", "Together these used 49 vCPU-hours."]}}